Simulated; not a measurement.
{"formula": "SrCe2PN5", "space_group": "I4/mcm", "property": "spin–orbit splittings at the band edges", "method": {"name": "r²SCAN with spin–orbit coupling", "program": "dft", "known_error": "In our tests on 11 semiconductors with no atom heavier than tellurium, r²SCAN's split-off energies were typically 5% under the measured ones (in Carrier and Wei, arXiv:cond-mat/0403409), while its gaps are usually too narrow, and its spin splittings have had only one test against measurement (Sakano et al., arXiv:1205.3005)."}, "notes": ["The bands, and so the gap, were made self-consistent with spin–orbit coupling, with no atom moved.", "The crystal has an inversion, which with time reversal keeps every level twofold, so no band's spins are split.", "Coordinates of k are in the reciprocal axes of the conventional cell."], "structure": {"cell": {"a": 6.705, "c": 10.71}, "sites": [["Sr", "4a", 0, 0, 0.25], ["Ce", "8h", 0.1874, 0.6874, 0], ["P", "4b", 0, 0.5, 0.25], ["N", "4c", 0, 0, 0], ["N", "16l", 0.1323, 0.6323, 0.351]], "relaxed_in": "r²SCAN", "starting_structure": "a calculated one from the Alexandria database"}, "values": {"r²SCAN_gap_without_the_coupling_eV": 0.61, "r²SCAN_gap_with_the_coupling_eV": 0.57, "valence_top_at": "zone-boundary point k = (0, 0, 1)", "conduction_bottom_at": "Γ", "valence_spin_splitting_meV": 0, "valence_spin_splitting_coefficient_α_eV_Å": 0, "conduction_spin_splitting_meV": 0, "conduction_spin_splitting_coefficient_α_eV_Å": 0}, "ground_state": {"method": "r²SCAN", "program": "dft", "energy_above_hull_meV_per_atom": 0, "magnetic_order": "none"}, "notes_on_the_results": {"notes": ["Without the coupling, the valence edge at the zone-boundary point k = (0, 0, 1) has three levels within 258 meV. With it, the second pair of levels there lies 259 meV lower than the first, and the third 262 meV lower. The closest fit to one threefold level has a split-off energy of 5.7 meV. That doesn't count as a value, since unrelated levels can fit so small an energy by chance.", "Without the coupling, the conduction edge isn't a threefold level that lies clear of the other bands, so it gets no split-off energy.", "The remaining notes are on the crystal's structure and ground state.", "At its size, the gap in r²SCAN is typically 20 to 40% too narrow, by our tests, and can be under half the real one."]}, "run_times": {"this_property": ["r²SCAN+SOC single point with band energies (18 atoms, 75 k-points, with a search for the band edges over many further k-points): 23 s on 16 vCPUs (AMD EPYC)."]}}